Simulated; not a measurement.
{"formula": "BaCu6P4", "space_group": "I4/mmm", "property": "relaxed structure and formation energy", "method": {"name": "r²SCAN", "program": "dft", "known_error": "On compounds other than oxides and halides in our tests, it missed measured formation enthalpies by 0.06 eV per atom and volumes by 1.6% on average. Its competing phases and elements may have used any of our builds. Put on one zero, their energies agreed within 0.13 meV per atom in nine of ten, but about one magnetic run in fifty ended in another state."}, "notes": ["A learned potential took the relaxation's first steps, and DFT finished it. No distortion of lower symmetry was looked for, except any that an order of spins or orbitals brings, so the crystal may be unstable against one.", "The hull is built from a list of measured and predicted phases of these elements, in the same method. Most of those were relaxed by a learned potential and then loosely by DFT, which in a few left the potential's cell as it was.", "In our tests the cohesive energies of 22 transition metals missed by 0.4 eV per atom on average, and a compound carries its elements' errors in proportion.", "The states at the Fermi level are averaged over about 0.1 eV.", "A label such as Cu1 counts that element's sites, in the structure's order.", "The formation energy is relative to bcc Ba, fcc Cu and black P (measured enthalpies usually start from red P or else from white P, which lies higher).", "Our list of phases has no other structure of this formula, so none was compared."], "values": {"formation_energy_eV_per_atom": -0.362, "energy_above_hull_meV_per_atom": 42, "cohesive_energy_eV_per_atom": 3.9, "band_gap_eV": 0.0, "states_at_fermi_level_per_eV_per_atom": 0.43, "unenhanced_sommerfeld_coefficient_mJ_per_K2_per_mol_of_atoms": 1.02, "density_g_per_cm3": 6.0, "volume_Å3_per_atom": 16.16, "magnetic_order": "none", "dimensions_of_bonding": 3, "is_polar": false, "nearest_neighbours_Å": {"Cu–P": 2.3, "Ba–P": 3.34}, "neighbours": {"Ba": "8 P at 3.34 Å [BaP₈ cube]", "Cu1": "4 P at 2.36 Å and 6 Cu (2 at 2.73 and 4 at 2.75 Å) [CuP₄ tetrahedron]", "Cu2": "4 P (2 at 2.30 and 2 at 2.40 Å) and 5 Cu (1 at 2.73 and 4 at 2.75 Å) [CuP₄ tetrahedron, angles 108 to 115°]", "P1": "8 Cu (4 at 2.36 and 4 at 2.40 Å)", "P2": "4 Cu at 2.30 Å and 4 Ba at 3.34 Å"}, "shortest_distances_of_other_pairs_Å": {"Ba–Cu": 3.69, "Ba–Ba": 3.89}, "lowest_mixture_of_other_formulas": [{"formula": "BaCu8P4", "space_group": "I4/m", "share_of_atoms": 0.788, "formation_energy_eV_per_atom": -0.355, "structure_is_from": "the Materials Project"}, {"formula": "BaCu2P4", "space_group": "Fddd", "share_of_atoms": 0.212, "formation_energy_eV_per_atom": -0.583, "structure_is_from": "the Materials Project"}], "energy_above_that_mixture_meV_per_atom": 42}, "structure": {"cell": {"a": 3.894, "c": 23.444}, "sites": [["Ba", "2a", 0, 0, 0], ["Cu", "4d", 0, 0.5, 0.25], ["Cu", "8g", 0, 0.5, 0.1335], ["P", "4e", 0, 0, 0.1934], ["P", "4e", 0, 0, 0.419]], "relaxed_in": "r²SCAN", "before_relaxation": {"source": "a calculated one from the Alexandria database", "space_group": "I4/mmm", "cell": {"a": 3.938, "c": 23.408}, "sites": [["Ba", "2a", 0, 0, 0], ["Cu", "4d", 0, 0.5, 0.25], ["Cu", "8g", 0, 0.5, 0.1326], ["P", "4e", 0, 0, 0.1926], ["P", "4e", 0, 0, 0.4202]]}}, "notes_on_the_results": {"notes": ["Through its 8 P, Ba shares faces with 4 Ba, edges with 4 Ba and 8 Cu, and corners with 16 Cu. Through its 4 P, Cu1 shares edges with 6 Cu, and corners with 16 Cu (Cu–P–Cu 109 to 179°). Through its 4 P, Cu2 shares edges with 2 Ba and 5 Cu, and corners with 4 Ba and 10 Cu (Cu–P–Cu 108 to 179°).", "The relaxed crystal is itself among the listed phases, one from Alexandria.", "No lower state came from starting with parallel spins."]}, "run_times": {"relaxation_and_ground_state": ["The learned potential PET-MAD, first guess at the structure, which DFT may not use (11 atoms): 14 s on 4 vCPUs (AMD EPYC).", "r²SCAN single point, 5 runs (11 atoms): from 10 s (243 k-points, light settings) to 24 s (675 k-points) on 4 vCPUs (AMD EPYC), summing to 75 s.", "r²SCAN relaxation (11 atoms, 200 k-points, 4 steps): 9 s on 16 vCPUs (AMD EPYC).", "r²SCAN single point with band energies (11 atoms, 256 k-points, bands at 119 k-points): 13 s on 16 vCPUs (AMD EPYC).", "Together these used 12 vCPU-minutes."]}}